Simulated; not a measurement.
{"formula": "TiMoAl6", "space_group": "P4/mmm", "property": "barrier to an atom's migration", "of": {"atom": "Al", "mechanism": "vacancy", "path": "the easiest"}, "method": {"name": "r²SCAN in a supercell, on paths from nudged elastic bands in the learned potential PET-MAD", "program": "The DFT code, with UPET 0.3.1 and ASE 3.30 for the paths", "known_error": ""}, "notes": ["The barrier is the least energy, above the lowest form of one isolated vacancy, at which the hops that were found join into an endless path. The energy to make the vacancy, its binding to other defects, and zero-point motion are left out.", "The supercell has 64 atoms and repeats every 10.7 Å, with the crystal's lattice held. The vacancy is neutral, since the crystal is a metal.", "The potential's own figures and the size corrections come from structures that the learned potential PET-MAD relaxed and DFT didn't. The potential was trained on r²SCAN.", "Only hops between Al's own sites were tried, though in an alloy a path through another element's may be lower.", "Each energy has its own size correction, for the strain between the defect and its periodic copies, which the potential finds in a cell of 320 atoms.", "The limiting hop is that of DFT's path, and needn't be the one that sets the potential's own barrier.", "An element's sites are numbered in the order in which the structure lists them.", "The search follows a limited number of forms and hops, and can miss a lower path.", "Fixed settings of the search for hops, unless a run says otherwise: BFGS relaxes the defect's forms to 0.015 eV/Å or for 150 steps, whichever comes first. Each hop is first relaxed halfway along, in up to 5 of the roomiest ways past the atoms in between. Only hops that may bear on a barrier, and a few more, get a band, by one of those ways. Another way gets one only if its middle lies below that band's top, so a lower way can be missed. A band starts with 5 to 9 images between its ends, and has springs of 1 eV/Å² and the improved tangent. FIRE moves it to 0.3 eV/Å or for 25 steps, and then, with its top image climbing and looser limits for the others, to 0.04 eV/Å or for 80 steps. A band that passes a resting place is split there. A top image that hasn't settled is then moved on its own, by BFGS. A hop is given up if its ends relax to other places, if over 0.12 eV/Å is left on its top image, or if an atom jumps over 2.2 Å between images. In a larger cell BFGS relaxes each form and saddle to 0.01 eV/Å or for 110 steps, with a saddle kept from moving along its unstable mode, or along its band if none is found. It counts as lost there if its fastest atom's distance to one of its 4 nearest neighbours changes by over 0.3 Å. Any band still running 120 minutes into the search is stopped, and so is any relaxation at 180 minutes.", "Fixed settings of the denser bands in PET-MAD: up to 12 hops that still have no saddle, and may decide the easiest path or the barrier that was asked for, get such bands from two starts, and keep the lower. Those have 7 to 35 images between their ends, whatever number the run has set, and springs of 5 eV/Å². FIRE moves them whole for up to 250 steps, and only then do their top images climb, by BFGS. They are given up 220 minutes into the search, and in this potential the search's other two limits on time are 180 minutes longer than usual.", "Fixed settings of DFT's correction of a hop: it takes up to 10 quasi-Newton steps, which start from the potential's force constants and move no atom over 0.2 Å. They end once the next is predicted to change the energy by under 0.02 eV, or 0.06 after the last that is allowed, and that change is added. A saddle whose first forces reach 0.15 eV/Å (rms) is also tested by a step off it, if any step is left."], "values": {"barrier_eV": 1.56, "path_crosses_the_crystal": "in the ab plane", "hops_calculated_in_DFT": [{"between": "Al3 and Al3", "length_Å": 2.68, "direction": "along ⟨110⟩", "saddle_above_the_lowest_form_eV": 1.56}, {"between": "Al1 and Al3", "length_Å": 2.84, "direction": "along ⟨201⟩", "saddle_above_the_lowest_form_eV": 1.65}], "neighbours_of_the_moving_atom": {"at_the_limiting_saddle": "6 Al at 2.57 to 2.91 Å, 1 Mo at 2.58 Å and 1 Ti at 2.59 Å", "nearest_other_atom_there": "Al at 3.57 Å", "nearest_Al_there_had_they_not_moved": "2.45 to 3.04 Å", "nearest_Al_when_it_is_on_its_lattice_site": "8 at 2.68 to 2.84 Å"}, "size_correction_in_the_barrier_eV": -0.05, "by_the_learned_potential_alone": {"barrier_eV": 1.21, "energies_along_the_limiting_hop_without_size_correction_eV": [0.83, 1.03, 1.36, 1.5, 1.37, 1.03, 0.83], "limiting_hop_bows_by_Å": 0.0}}, "structure": {"cell": {"a": 3.795, "c": 8.414}, "sites": [["Ti", "1a", 0, 0, 0], ["Mo", "1d", 0.5, 0.5, 0.5], ["Al", "1b", 0, 0, 0.5], ["Al", "1c", 0.5, 0.5, 0], ["Al", "4i", 0, 0.5, 0.2482]], "relaxed_in": "r²SCAN", "starting_structure": "a calculated one from the Materials Project"}, "ground_state": {"method": "r²SCAN", "program": "dft", "energy_above_hull_meV_per_atom": 0, "magnetic_order": "none"}, "notes_on_the_results": {"notes": ["As the potential relaxes it, without DFT, the vacancy is lowest at Al1. It is 0.83 eV higher at Al3 and 0.94 eV higher at Al2.", "On the potential's vacancy and saddle, r²SCAN found forces of 0.11 eV/Å (rms). Relaxing them in r²SCAN moved atoms by up to 0.03 Å. That took 1 step for the vacancy and 2 steps for the saddle.", "Of 7 candidate hops, the potential has a finished band for 3. The search dropped 1 of the 7 beforehand, for lying over about 5 eV halfway or for sliding to another resting place. With no correction for the cell's size, it has the limiting hop's top at 1.50 eV. The lowest hop that this calculation left to the potential is one from Al3 to Al2, of 2.82 Å along ⟨201⟩, with its top at 1.94 eV. Those with no finished band include one from Al1 to Al1, of 3.79 Å along a, whose roughly relaxed middle lies at 3.57 eV.", "Joining hops into one network in all three directions takes 2.21 eV, by a calculation that rests partly on structures which only the potential relaxed.", "In the supercell the potential has 1.18 eV for the saddle that limits its own easiest path, and on the same structures, with no atom moved, a second potential, PET-OMat, has 1.20 eV."]}, "run_times": {"this_property": ["The learned potential PET-MAD, relaxations and nudged elastic bands for a vacancy's hops, then single points of the smaller cell in PET-OMat (63 atoms, at least 3 paths, minima and saddles relaxed again with 319 atoms): 4.2 min on 16 vCPUs (AMD EPYC).", "The learned potential PET-MAD, finite-difference Hessian to precondition DFT's steps, 3 runs (63 atoms): 39 to 59 s each on 4 vCPUs (AMD EPYC), summing to 2.6 min.", "r²SCAN single point, 8 runs (63 atoms, 75 k-points): 20 to 82 s each on 16 vCPUs, summing to 7.7 min.", "Together these used 3.3 vCPU-hours."]}}